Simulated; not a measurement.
{"formula": "Ta2MoTe2S4", "space_group": "P3m1", "property": "orbital make-up of the electronic states", "method": {"name": "r²SCAN+rVV10, with Löwdin's projections of the states", "program": "our DFT code", "known_error": "In our tests on 61 crystals, our DFT code and VASP agreed within 0.05 eV on a centre and 1 point on a share nine times in ten, but another choice of orbitals often changes a share by 10 to 60% of itself, and typically moves a centre by 0.1 eV, or by 0.3 for an early metal's d and 0.7 for a metal's p."}, "notes": ["Our DFT code projects the states on free atoms' orbitals, made orthogonal by Löwdin's method, and our own script averages over energy, so counts and shares are approximate.", "A shell's centre is the mean energy of the middle 80% of its filled states, over all its element's atoms, and its marks are the means around their 10% and 90% points. Its count includes its share of the bonds, so a formally empty shell has one too.", "Energies are from the Fermi level, and states are counted down to −17 eV. A shell may have gaps between its marks, so its centre is a mean and needn't be a level. Weight in a distant band can pull a mark far out, and the centre too.", "Densities of states are of both spins, and are converged to about 5%, except beside narrow peaks and in dips. Those at the Fermi level are averaged over about 0.1 eV, so beside a steep edge they take in its tail.", "The rest of the states lies in shells that aren't named, such as most elements' outer s, or in no orbital, as between the atoms. Most metals' empty p shells aren't projected on, so their neighbours' counts and shares take in part of that weight.", "These states are calculated without spin–orbit coupling, which would split Ta 5d and Te 5p.", "The remaining notes are on the crystal's structure and ground state.", "The magnetic orders were compared without spin–orbit coupling, which is strong on Ta, and can change which is lowest."], "caution": "The crystal's structure or ground state is in some doubt; see the notes after the results.", "structure": {"cell": {"a": 3.381, "c": 20.026}, "sites": [["Ta", "1a", 0, 0, 0], ["Ta", "1b", "1/3", "2/3", 0.3053], ["Mo", "1a", 0, 0, 0.6379], ["Te", "1b", "1/3", "2/3", 0.5447], ["Te", "1b", "1/3", "2/3", 0.7309], ["S", "1a", 0, 0, 0.2288], ["S", "1a", 0, 0, 0.3824], ["S", "1b", "1/3", "2/3", 0.0766], ["S", "1b", "1/3", "2/3", 0.9229]], "relaxed_in": "r²SCAN+rVV10", "starting_structure": "a calculated one from the Alexandria database"}, "values": {"filled_shells": {"Ta 5d": {"electrons_per_atom": 3.8, "centre_eV": null, "lower_mark_eV": null, "upper_mark_eV": -0.5}, "Mo 4d": {"electrons_per_atom": 5.5, "centre_eV": -2.21, "lower_mark_eV": -6.3, "upper_mark_eV": -0.4}, "Te 5s": {"electrons_per_atom": 1.8, "centre_eV": -11.21, "lower_mark_eV": -12.7, "upper_mark_eV": -6.0}, "Te 5p": {"electrons_per_atom": 4.0, "centre_eV": -3.1, "lower_mark_eV": -5.6, "upper_mark_eV": -0.7}, "S 3p": {"electrons_per_atom": 4.4, "centre_eV": -3.42, "lower_mark_eV": -5.5, "upper_mark_eV": -1.5}}, "states_at_the_fermi_level_per_eV_per_atom": 0.58, "mean_states_per_eV_per_atom_in_ranges_from_the_fermi_level": {"−1.5 to 0 eV": 0.53, "−0.3 to 0 eV": 0.6, "0 to 0.3 eV": 0.4, "0 to 1.5 eV": 0.18}, "shares_at_the_fermi_level_percent": {"Ta 5d": 52, "Te 5p": 18, "Mo 4d": 13, "S 3p": 12, "the rest": 6}, "states_at_the_fermi_level_per_eV_per_atom_of_its_element": {"Ta 5d": 1.36, "Mo 4d": 0.65, "Te 5s": 0.002, "Te 5p": 0.46, "S 3p": 0.16}}, "ground_state": {"method": "r²SCAN+rVV10", "program": "our DFT code", "energy_above_hull_meV_per_atom": 51, "magnetic_order": "ferromagnetic", "kind_of_order_is_decided_in_this_method": false}, "notes_on_the_results": {"notes": ["Part of Ta 5d lies far down, among the s bands, which pull its lower mark down to −9.8 eV, and can pull its centre too, which comes out at −3.53 eV, so neither is given as a value.", "Within 1.5 eV of the Fermi level the density of states, per eV and atom and averaged over about 0.1 eV, is highest (0.69) at the lower end of that range. Within 1.5 eV of the Fermi level it is lowest (0.047) at +1.05 eV.", "The remaining notes are on the crystal's structure and ground state.", "The magnetic order is undecided, since the lowest states are too close to rank with confidence. DFT often gives a metal weak moments that the real one lacks, so this one's may not be real."]}, "run_times": {"this_property": ["Our DFT code, r²SCAN+rVV10 single point with density of states (9 atoms, 432 k-points, 1,936-point k-mesh for the density of states, spin-polarised): 3.8 min on 16 vCPUs (AMD EPYC)."]}}